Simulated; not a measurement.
{"formula": "Sc3SnN", "space_group": "Cmmm", "property": "optical response and colour of a metal", "method": {"name": "r²SCAN", "program": "dft", "known_error": "In our tests on 21 metals, its reflectance near 633 nm missed the measured one by 4 percentage points in the median, but by 19 to 28 in copper, TiN and AuAl₂, and in an earlier test by 38 in VN."}, "notes": ["The spectrum is that of independent particles, without local fields or spin–orbit coupling. The free electrons' damping isn't calculated, but taken as 0.1 eV. The transitions between bands are smeared by 0.1 eV, and their lifetimes, which would smooth peaks and dips, are left out.", "A reflectance is a flat surface's at normal incidence, and the colour is that of its mirror reflection in daylight. They and ε are means over polarisations. The film is free-standing and has that mean ε, and the sunlight is AM1.5G. The sphere is far smaller than the wavelength, and a value for a range is a mean over photon energy. The dip is the lowest clear local minimum from 390 to 750 nm, and its place is only rough.", "The lowest plasmon is taken as the first energy at which ε₁ rises through zero with an ε₂ under 2, or under 5 if that zero is sharp. The strongest peak of energy loss can lie far higher. Over 8 eV ε₁ often grazes zero, so the plasmon can be many eV wide, and another zero could have counted. Its energy hasn't been tested against measurement."], "structure": {"cell": {"a": 6.253, "b": 13.197, "c": 4.356}, "sites": [["Sc", "4e", 0.25, 0.25, 0], ["Sc", "4g", 0.2373, 0, 0], ["Sc", "4j", 0, 0.1289, 0.5], ["Sn", "4j", 0, 0.3679, 0.5], ["N", "4i", 0, 0.128, 0]], "relaxed_in": "r²SCAN", "starting_structure": "a calculated one from the Alexandria database"}, "values": {"unscreened_plasma_energy_of_free_electrons_eV": 2.66, "least_unscreened_plasma_energy_over_polarisations_eV": 2.28, "polarisation_of_plasmon_and_onset": "along c", "lowest_plasmon_eV": 14.67, "interband_onset_eV": null, "reflectance_percent": {"450 nm": 38, "550 nm": 45, "633 nm": 44, "650 nm": 43}, "permittivity_at_633_nm": {"ε1": 6.1, "ε2": 15}, "dip_in_reflectance": {"wavelength_nm": 440, "reflectance_percent": 37}, "interband_ε2": {"0.5 eV": 30, "0.75 eV": 19, "1 eV": 22, "1.25 eV": 19, "1.5 eV": 17, "2 eV": 14, "3 eV": 11, "5 eV": 9.6}, "colour_CIELAB": {"L*": 72, "a*": -4, "b*": 7, "C*": 8}, "sunlight_absorbed_by_an_opaque_piece_percent": 54, "daylight_through_a_10_nm_film_percent": 30, "width_of_hyperbolic_range_eV": 0.0, "absorption_of_a_small_sphere_in_water_um2_per_um3": {"400 to 700 nm": 15, "700 to 1350 nm": 6.5}, "mean_interband_ε2_from_800_to_2500_nm": 20}, "ground_state": {"method": "r²SCAN", "program": "dft", "energy_above_hull_meV_per_atom": 35, "magnetic_order": "none"}, "notes_on_the_results": {"notes": ["The free electrons' plasma energy is 2.66 eV (2.7 along a, 2.3 along b and 2.9 along c). The plasmon is given for light polarised along c, where the crystal conducts best. That polarisation's ε₁ first rises through zero at 0.70 eV, but with an ε₂ of 16 that is too damped to count as a plasmon. The lowest zero that is sharp, or has little loss, is the plasmon at 14.67 eV.", "Up to 8 eV, the mean ε₂ of the transitions between bands has a local peak of 13 at 3.6 eV. For light polarised along c, the ε₂ of the transitions between bands is already over 1 at 0.3 eV, the lowest energy that is looked at, so no onset is given. A clear window, in which it stays under 1 just above the plasmon, is looked for only where the plasmon lies under 5 eV.", "At 633 nm, depending on the polarisation, it reflects 46% along a, 46% along b and 39% along c, a contrast of 8 points by the unrounded values.", "The absorption of a small sphere of it in water has no strong, clear peak between 0.5 and 5 eV, but rises to 51 μm² per μm³ by 5 eV. The sphere's plasmon needs ε₁ near −3.5 and a small ε₂.", "From 3.59 eV to 4.11 eV, ε₁ is negative for one polarisation and positive for another, and that is the widest of several such stretches. But to count as hyperbolic it has to be larger in size than ε₂ in both, and no such range is 0.05 eV wide. Within that stretch it comes nearest at 3.72 eV, where ε is 1.3 + 12i along a, −1.6 + 10i along b and 3.2 + 15i along c.", "The remaining notes are on the crystal's structure and ground state.", "The crystal lies 35 meV per atom above another structure of this formula, one from OQMD in space group Pm-3m."]}, "run_times": {"this_property": ["r²SCAN single point with independent-particle optics (10 atoms, 320 k-points, 160-point k-mesh for the optics, 137 bands, k·p interpolation between the k-points): 2.2 min on 4 vCPUs (Intel Xeon)."]}}